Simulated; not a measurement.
{"formula": "Ce6Si4S17", "space_group": "P-1", "property": "a calculation that gave no result", "of": "relaxed structure and ground state", "method": {"name": "r²SCAN0", "program": "dft", "in_general": "The crystal is relaxed with density functional theory in a plane-wave PAW code, using r²SCAN0, a hybrid of r²SCAN with a quarter of exact exchange, with spin. DFT starts from a learned potential's guess (PET-MAD or PET-OMat) where that lies near the starting structure, and from the starting structure too where the guess goes far. A few collinear magnetic orders are tried wherever a moment survives, and the relaxation keeps the starting symmetry unless such an order lowers it. All this is at 0 K, for perfectly ordered crystals, without zero-point energy, spin–orbit coupling, a Hubbard U or long-range dispersion forces. Here r²SCAN relaxes each crystal first and searches its magnetic orders. r²SCAN0 then relaxes it again on a coarser k-mesh, and its energy is corrected to the usual mesh by the change that r²SCAN shows between the two. In HSE06, where we tested it, that leaves an error of about 2 meV per atom in an insulator, and up to 20 in a metal. Where both functionals give a crystal no moments and a gap of over 0.15 eV, and r²SCAN shows that the coarser mesh displaces its structure, that is corrected in the same way."}, "notes": ["Its times may leave out other runs that it had begun."], "structure": {"relaxed_in": null, "starting_structure": "a measured one from the Crystallography Open Database", "before_relaxation": {"space_group": "P-1", "cell": {"a": 8.958, "b": 10.002, "c": 14.265, "alpha": 82.19, "beta": 86.89, "gamma": 89.51}, "sites": [["Ce", "2i", 0.0225, 0.2687, 0.4591], ["Ce", "2i", 0.0816, 0.5789, 0.1666], ["Ce", "2i", 0.1061, 0.8846, 0.8183], ["Ce", "2i", 0.3303, 0.9135, 0.3421], ["Ce", "2i", 0.372, 0.569, 0.6733], ["Ce", "2i", 0.4467, 0.2395, 0.0006], ["Si", "2i", 0.2311, 0.9382, 0.0987], ["Si", "2i", 0.25, 0, 0.5846], ["Si", "2i", 0.2513, 0.559, 0.9227], ["Si", "2i", 0.2735, 0.5567, 0.3949], ["S", "2i", 0.0097, 0.8719, 0.1133], ["S", "2i", 0.0137, 0.9964, 0.6229], ["S", "2i", 0.0422, 0.6473, 0.9524], ["S", "2i", 0.0718, 0.6453, 0.721], ["S", "2i", 0.1059, 0.7, 0.346], ["S", "2i", 0.1841, 0.4821, 0.5327], ["S", "2i", 0.2477, 0.1134, 0.1681], ["S", "2i", 0.2585, 0.3851, 0.8502], ["S", "2i", 0.2946, 0.8095, 0.5402], ["S", "2i", 0.2972, 0.4107, 0.3047], ["S", "2i", 0.3117, 0.1351, 0.4627], ["S", "2i", 0.3215, 0.9808, 0.9572], ["S", "2i", 0.3407, 0.5015, 0.0567], ["S", "2i", 0.3555, 0.0297, 0.7074], ["S", "2i", 0.3674, 0.7844, 0.1666], ["S", "2i", 0.3855, 0.7114, 0.8395], ["S", "2i", 0.4818, 0.652, 0.3981]]}}, "notes_on_the_results": {"notes": ["The electrons did not reach self-consistency."]}, "run_times": {"this_calculation": ["The learned potential PET-MAD, first guess at the structure, which DFT may not use (54 atoms): 14 s on 4 vCPUs (Intel Xeon).", "r²SCAN single point, 92 runs (54 atoms): from 20 min to 2.4 h (both of those: 12 k-points, spin-polarised, light settings) on 16 vCPUs, summing to 73 h.", "r²SCAN single point, 4 runs (54 atoms, 32 k-points, spin-polarised): 44 min to 2.2 h each on 32 vCPUs, summing to 4.6 h.", "r²SCAN relaxation, with its SCF unconverged (54 atoms, 18 k-points, spin-polarised): 8.0 min on 16 vCPUs (AMD EPYC).", "r²SCAN relaxation (54 atoms, 18 k-points, spin-polarised, 9 steps): 2.2 h on 32 vCPUs (Intel Xeon).", "r²SCAN single point, with its SCF unconverged, 9 runs (54 atoms): from 7.1 min (12 k-points, spin-polarised, light settings) to 63 min (12 k-points, light settings) on 16 vCPUs, summing to 3.8 h.", "r²SCAN0 single point, with its SCF unconverged, 7 runs (54 atoms, 4 k-points, spin-polarised): 7.2 to 16 min each on 32 vCPUs, summing to 72 min.", "PBEsol+U single point, with its SCF unconverged, 5 runs (54 atoms, 4 k-points, spin-polarised): 8.3 to 49 min each on 16 vCPUs, summing to 2.4 h.", "PBEsol+U single point, 2 runs (54 atoms, 4 k-points, spin-polarised): 97 s to 41 min each on 16 vCPUs (Intel Xeon).", "PBEsol+U search for the lowest filling of the orbitals (54 atoms, 4 k-points, spin-polarised, light settings): 27 min on 16 vCPUs (Intel Xeon).", "r²SCAN0 single point (54 atoms, 4 k-points, spin-polarised): 3.5 h on 32 vCPUs (AMD EPYC).", "Together these used 1653 vCPU-hours."]}}